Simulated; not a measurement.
{"molecule": "HfH3", "what": "The cross section and rate for the ionisation of hafnium trihydride by electrons, with its polarisability, in the gas", "formula": "H3Hf", "about": "Each species is calculated as one molecule in vacuum, in its lowest form found. Molecules are chosen to fill series, and some have never been made.", "series": ["The ions of MH3, in the gas", "The ions of HfH2X, in the gas", "The ions of HfX3, in the gas", "The ions of HfCp₃₋ₙHₙ, in the gas", "The ions of HfHₙ, in the gas", "The ions of HfH₃₋ₙFₙ, in the gas", "The ions of HfH₃₋ₙClₙ, in the gas", "The ions of HfH₃₋ₙ(NMe2)ₙ, in the gas"], "method": {"structure": "The lowest form found of the neutral, a doublet, from starts that the learned potential OrbMol-v2 proposed. It was relaxed in ωB97X-D3(BJ), in PySCF.", "cross_section": "The binary-encounter-Bethe (BEB) model of Kim and Rudd (Phys. Rev. A 50, 3954), a formula with no fitted constant, on the binding and kinetic energies of Hartree–Fock orbitals from PySCF 2.15.1. Those are in def2-TZVP. The level with the largest share (100%) of the orbital that ωB97X-D3(BJ)'s ion lacks is moved to ωB97M-V's vertical ionisation energy, as is any that lies above that, and the others keep Hartree–Fock's energies, which are often too deep. The rates depend strongly on those levels, so they're rougher than the peak. It's the total over all the ions that a collision gives, but leaves out excitation followed by autoionisation. Orbitals of like energies are listed together. Atoms beyond Ne have that basis uncontracted, and SBKJC core potentials, after Huo and Kim (Chem. Phys. Lett. 319, 576). Ionisation from those cores is left out.", "on_G₀W₀'s_levels": "The same sum, on ωB97X-D3(BJ)'s orbitals in that basis, with their binding energies from PySCF's G₀W₀ (density-fitted, by analytic continuation), and with no level moved. Each estimates a band of the photoelectron spectrum, without spin–orbit coupling, though beyond about 20 eV a real band often breaks up into satellites. Levels that DFT puts deeper than 40 eV only keep DFT's energies, and are marked so. A level's make-up is Löwdin's, in the free atoms' orbitals. Each spin has levels of its own, which only roughly stand for the ion's multiplets.", "dipole_and_polarisability": "ωB97M-V without its VV10 term, in PySCF, with all electrons in x2c-TZVPPall and diffuse functions. The polarisability is the electronic part alone, from the dipole in small static fields."}, "checks_against_measurements": ["On 1 measured peak cross section of a transition metal's compound, BEB on Hartree–Fock's levels is off by 0.30 Å² (2.0%), but that is too few to judge. BEB on G₀W₀'s levels is off by 9.7%.", "The rates, and the cross sections away from the peak, aren't checked.", "On 23 measured first photoelectron bands of transition metals' compounds (mostly closed shells), G₀W₀ is off by a mean of 0.25 eV (2.6%) and at most 0.7 eV, which passes the limit of 5% that was set beforehand. Their deeper levels aren't checked.", "On 16 measured polarisabilities (of hydrides, halides, three metallocenes and OsO4), ωB97M-V is off by a mean of 0.31 Å³ (3.6%), which passes the limit of 6% that was set beforehand, as do its trends. It had no case like this one, so this counts as unchecked."], "vertical_ionisation_energy_eV": {"ωB97M-V": 7.7, "PBE0-D3(BJ)": 7.78, "r²SCAN-D4": 7.91, "B2GP-PLYP-D3(BJ)": 7.74, "CCSD(T)": 7.69}, "Hartree–Fock_orbitals_[binding_eV,kinetic_eV,electrons]": [[8.3, 27.3, 1, "moved to the ionisation energy"], [11.1, 17.3, 4], [12.7, 13.6, 2], [44.6, 43.9, 3], [45.6, 43.3, 3], [81.8, 33.1, 2]], "BEB_cross_section_Å²": {"8 eV": 0.039, "10 eV": 0.318, "12 eV": 0.808, "15 eV": 2.17, "20 eV": 3.98, "30 eV": 5.81, "50 eV": 6.66, "70 eV": 6.59, "100 eV": 6.09, "200 eV": 4.54, "500 eV": 2.56, "1000 eV": 1.53}, "its_peak": {"eV": 56, "Å²": 6.69}, "BEB_rate_coefficient_for_Maxwellian_electrons_m³_per_s": {"kT = 2 eV": {"value": 4.7e-16, "with_the_methods'_highest_and_lowest_ionisation_energies": [4.3e-16, 4.8e-16]}, "kT = 3 eV": {"value": 2.9e-15, "with_the_methods'_highest_and_lowest_ionisation_energies": [2.8e-15, 3e-15]}, "kT = 5 eV": {"value": 1.5e-14, "with_the_methods'_highest_and_lowest_ionisation_energies": [1.5e-14, 1.5e-14]}, "kT = 10 eV": {"value": 6.3e-14, "with_the_methods'_highest_and_lowest_ionisation_energies": [6.2e-14, 6.3e-14]}}, "on_G₀W₀'s_levels": {"G₀W₀_levels_[binding_eV,kinetic_eV,electrons,make-up]": [[7.6, 27.6, 1, "74% Hf 5d, 22% Hf 6s"], [10.6, 18.3, 4, "72% H 1s, 24% Hf 5d"], [12.2, 13.7, 2, "55% H 1s, 36% Hf 6s"], [41.2, 43.6, 5, "98% Hf 5p", "DFT's"], [41.8, 43.3, 1, "100% Hf 5p", "DFT's"], [73.7, 33.7, 2, "99% Hf 5s", "DFT's"]], "BEB_cross_section_Å²": {"8 eV": 0.0523, "10 eV": 0.337, "12 eV": 1.02, "15 eV": 2.54, "20 eV": 4.42, "30 eV": 6.27, "50 eV": 7.13, "70 eV": 7.03, "100 eV": 6.49, "200 eV": 4.83, "500 eV": 2.71, "1000 eV": 1.62}, "its_peak": {"eV": 55, "Å²": 7.15}, "BEB_rate_coefficient_for_Maxwellian_electrons_m³_per_s": {"kT = 2 eV": 5.6e-16, "kT = 3 eV": 3.4e-15, "kT = 5 eV": 1.7e-14, "kT = 10 eV": 6.9e-14}, "agreement": "Its first level, at 7.62 eV, is 1% below ωB97M-V's vertical ionisation energy without its spin–orbit shift. Its peak is 7% above that on Hartree–Fock's levels, and its rate at kT = 3 eV is 16% above theirs."}, "in_ωB97M-V": {"dipole_moment_D": 0.63, "mean_polarisability_Å³": 8.48}, "atoms_in_ωB97X-D3(BJ)_Å": "Hf 0.000 0.000 0.000; H 0.479 -1.811 -0.062; H -1.630 0.540 -0.751; H 1.328 1.283 0.318", "run_times": ["ωB97X-D3(BJ) relaxations of a neutral species, with its vibrations, and its single points in four functionals and with spin–orbit coupling, and its ions at that structure, its Hartree–Fock orbitals and its dipole in small fields, in PySCF (4 atoms): 295 s on 4 vCPUs (AMD EPYC).", "ωB97X-D3(BJ) single points of a neutral and its cation, with the neutral's Hartree–Fock orbitals and G0W0 levels, in PySCF (4 atoms): 7 s on 4 vCPUs (AMD EPYC)."]}